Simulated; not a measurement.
{"formula": "SrGa2Si2", "space_group": "P-3m1", "property": "orbital make-up of the electronic states", "method": {"name": "r²SCAN, with Löwdin's projections of the states", "program": "our DFT code", "known_error": "In our tests on 61 crystals, our DFT code and VASP agreed within 0.05 eV on a centre and 1 point on a share nine times in ten, but another choice of orbitals often changes a share by 10 to 60% of itself, and typically moves a centre by 0.1 eV, or by 0.3 for an early metal's d and 0.7 for a metal's p."}, "notes": ["Our DFT code projects the states on free atoms' orbitals, made orthogonal by Löwdin's method, and our own script averages over energy, so counts and shares are approximate.", "A shell's centre is the mean energy of the middle 80% of its filled states, over all its element's atoms, and its marks are the means around their 10% and 90% points. Its count includes its share of the bonds, so a formally empty shell has one too.", "Energies are from the Fermi level, and states are counted down to −17 eV. A shell may have gaps between its marks, so its centre is a mean and needn't be a level. Weight in a distant band can pull a mark far out, and the centre too.", "Densities of states are of both spins, and are converged to about 5%, except beside narrow peaks and in dips. Those at the Fermi level are averaged over about 0.1 eV, so beside a steep edge they take in its tail.", "The rest of the states lies in shells that aren't named, such as most elements' outer s, or in no orbital, as between the atoms. Most metals' empty p shells aren't projected on, so their neighbours' counts and shares take in part of that weight.", "The empty d shell of Sr is projected on for the shares, and not for the counts.", "The d shell of Sr is wide enough to take in part of the neighbours' states, so its weight at the Fermi level can be too high."], "values": {"filled_shells": {"Ga 4s": {"electrons_per_atom": 1.1, "centre_eV": -7.15, "lower_mark_eV": -10.6, "upper_mark_eV": -3.4}, "Ga 4p": {"electrons_per_atom": 2.0, "centre_eV": -4.24, "lower_mark_eV": -9.2, "upper_mark_eV": -1.3}, "Si 3p": {"electrons_per_atom": 3.3, "centre_eV": -2.77, "lower_mark_eV": -6.6, "upper_mark_eV": -0.8}}, "states_at_the_fermi_level_per_eV_per_atom": 0.16, "mean_states_per_eV_per_atom_in_ranges_from_the_fermi_level": {"−1.5 to 0 eV": 0.37, "−0.3 to 0 eV": 0.14, "0 to 0.3 eV": 0.16, "0 to 1.5 eV": 0.3}, "shares_at_the_fermi_level_percent": {"Si 3p": 42, "Ga 4p": 16, "Ga 4s": 16, "Sr 4d": 16, "the rest": 10}, "states_at_the_fermi_level_per_eV_per_atom_of_its_element": {"Sr 4d": 0.13, "Ga 4s": 0.063, "Ga 4p": 0.064, "Si 3p": 0.17}}, "structure": {"cell": {"a": 4.182, "c": 7.406}, "sites": [["Sr", "1a", 0, 0, 0], ["Ga", "2d", "1/3", "2/3", 0.3607], ["Si", "2d", "1/3", "2/3", 0.719]], "relaxed_in": "r²SCAN", "starting_structure": "a calculated one from the Alexandria database"}, "ground_state": {"method": "r²SCAN", "program": "our DFT code", "energy_above_hull_meV_per_atom": 114, "magnetic_order": "none"}, "notes_on_the_results": {"notes": ["Within 1.5 eV of the Fermi level the density of states, per eV and atom and averaged over about 0.1 eV, is highest (0.60) at −1.35 eV. Within 1.5 eV of the Fermi level it is lowest (0.14) at −0.05 eV."]}, "run_times": {"this_property": ["Our DFT code, r²SCAN single point with density of states, 2 runs (5 atoms, 500 k-points, 2,916-point k-mesh for the density of states): 23 to 26 s each on 4 vCPUs (AMD EPYC).", "Of these, the runs added for the analysis of the shells (methods run: r²SCAN) used 1.7 vCPU-minutes.", "Of these, the runs added for the analysis of the Fermi level (methods run: r²SCAN) used 92 vCPU-seconds.", "A calculation may also rest on runs that weren't added for it."]}}